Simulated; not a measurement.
{"formula": "BaCa5Te6", "space_group": "C2/m", "property": "point defect", "of": {"defect": "F on Te's site", "site": ["Te", "4i", 0.2622, 0, 0.7416]}, "method": {"name": "r²SCAN+rVV10 supercell at one k-point, searched from several starting structures in PBEsol, corrected for its size, and set against HSE06's band edges", "program": "VASP 6.6.1, with our DFT code for the band edges and the permittivity, and pydefect 0.10.1 for the correction"}, "notes": ["Charges from +1 to −1 were calculated, in a supercell of 48 atoms whose images lie 12.1 Å apart. There, at one mean-value k-point, away from Γ, VASP relaxed twelve defect structures with PBEsol, and then, with r²SCAN+rVV10, the best at each charge that the defect held. A relaxation stops, often at its first step in the second functional, once it is predicted to gain under 4 meV more in the first or 8 meV in the second, and that gain is counted. One that runs out of steps may have up to 50 meV left. The size correction (after Kumagai and Oba) uses a static permittivity of 11.7 to 12.0 by axis. Of two sites it is on the one that is lowest at a charge of +1, by 0.35 eV in PBEsol. Its other charges were started only there, and on another site its levels may differ.", "Only the nearest neighbours are listed, so longer bonds may be left out.", "The remaining notes are on the crystal's structure and ground state.", "The gap in r²SCAN+rVV10 is typically 20 to 30% too narrow, by our tests.", "With spin–orbit coupling a gap in r²SCAN+rVV10 is usually too narrow, so it needn't be nearer the real one than the gap without."], "caution": "Some of these results are doubtful; see the notes after them.", "structure": {"cell": {"a": 7.926, "b": 13.724, "c": 7.918, "beta": 109.57}, "sites": [["Ba", "2a", 0, 0, 0], ["Ca", "2d", 0, 0.5, 0.5], ["Ca", "4g", 0, 0.3323, 0], ["Ca", "4h", 0, 0.1632, 0.5], ["Te", "4i", 0.2622, 0, 0.7416], ["Te", "8j", 0.2391, 0.3257, 0.7414]], "relaxed_in": "r²SCAN+rVV10", "starting_structure": "a calculated one from the Alexandria database"}, "values": {"host_band_gap_eV": 2.26, "stable_charges": [1, 0], "further_charges_may_be_stable": true, "transition_levels": [{"charges": "+1/0", "above_valence_band_eV": null, "below_conduction_band_eV": null}], "formation_energy_with_fermi_level_at_valence_band_top_eV": {"+1": -0.7, "0": null}, "formation_energy_with_fermi_level_in_mid_gap_eV": 0.43, "growth_for_these_energies": {"favours_the_defect": "most", "chemical_potentials_from_elements_at_0_K_eV": {"F": -6.43, "Te": -3.85}, "in_equilibrium_with": ["the phases into which the crystal would decompose, in its place", "elemental Ca", "solid CaTe from the Materials Project", "solid CaF₂ from the Materials Project"]}}, "ground_state": {"method": "r²SCAN+rVV10", "program": "our DFT code", "energy_above_hull_meV_per_atom": 25, "magnetic_order": "none"}, "notes_on_the_results": {"notes": ["Aligned by the mean electrostatic potential, HSE06's valence-band top lies 0.24 eV below r²SCAN+rVV10's, and its conduction-band bottom 0.18 eV above r²SCAN+rVV10's, whose gap is 1.83 eV with the supercell's settings. These values leave out spin–orbit coupling, which narrows the ground state's gap by 0.26 eV. Unless it is said below, a deep level stays put while those edges move, so its depth changes by that edge's shift.", "The level (+1/0) isn't settled: at a charge of 0, the search for a trapped electron found only one that has at most a quarter of its orbital on any one atom, and whose depth this method can't give. Such a carrier can still be a small polaron that one atom shares with its neighbours. By r²SCAN or r²SCAN+rVV10, with the self-interaction taken out, most that we examined had over two thirds of their orbital on seven atoms. It isn't known whether the defect can turn negative.", "At a charge of +1, it has 2 Ca at 2.33 Å and 1 Ba at 2.78 Å, where Te had 5 Ca at 3.10 to 3.23 Å and 1 Ba at 3.37 Å (of which 3 Ca are now 3.93 to 4.43 Å away), and lies 1.3 Å off the site.", "At a charge of −1 it or the atoms near it can rearrange, but the best such structure that was found misses being stable by 0.17 eV where it comes nearest: it has 2 Ca at 2.27 Å and 1 Ba at 2.69 Å, where Te had 5 Ca at 3.10 to 3.23 Å and 1 Ba at 3.37 Å (of which 3 Ca are now 3.98 to 4.45 Å away), and lies 1.6 Å off the site.", "These energies put the crystal 25 meV per atom above its competing phases of other formulas, which is within the functional's error, so it is taken as level with them, which narrows the chemical potentials' range or fixes them.", "These further numbers aren't settled. A state at a charge of 0 isn't counted, since a carrier might trap itself more deeply. If it is counted, then by r²SCAN+rVV10's own states, at +1, 0 and −1, (+1/0) lies 0.29 eV below the conduction-band bottom. At a charge of 0 the search for a trapped electron found one that is bound by 0.34 eV, but only 17% of it lies on its leading atom. The distortion that traps the electron costs 0.58 eV, so that its light would peak at 1.35 eV.", "These numbers aren't settled, and are only for information. With the Fermi level at the valence-band top, the formation energy came out at 1.53 eV or less at a charge of 0 and 3.96 eV at −1. A bound isn't a run's energy, but that of the next charge with a weakly bound carrier added.", "F₂ is taken as no richer than at 1000 K and 1 bar, and all else is at 0 K. With the Fermi level less than 0.70 eV above the valence-band top its energy is below zero, so it would form until it had pushed the Fermi level back."], "on_the_method": {"known_error": "Twenty donors' levels were 0.15 eV from measured ones on average, but the seven deeper than 0.1 eV were 0.4 off and the worst 1.4; formation energies were 0.5 eV off for Schottky and Frenkel pairs, nearly all in halides, and a like calculation of neutral oxygen vacancies was 0.8 eV off."}}, "run_times": {"this_property": ["Our DFT code, r²SCAN single point, 2 runs (12 atoms): 14 s (3×3×3 k-mesh) and 36 s (96 k-points) on 4 vCPUs (AMD EPYC).", "Our DFT code, r²SCAN single point with band energies, 2 runs (12 atoms, 3×3×3 k-mesh): 14 s (bands at 52 k-points) and 16 s (bands at 80 k-points) on 16 vCPUs (AMD EPYC).", "Our DFT code, r²SCAN single point with band energies (12 atoms, 3×3×3 k-mesh, bands at 26 k-points): 26 s on 4 vCPUs (AMD EPYC).", "Our DFT code, HSE06 single point with band energies, 2 runs (12 atoms, 3×3×3 k-mesh): 2.3 min (bands at 1 k-point) and 3.0 min (bands at 3 k-points) on 16 vCPUs (Intel Xeon).", "Our DFT code, r²SCAN single point with band energies (12 atoms, 60 k-points, bands at 4 k-points): 8 s on 4 vCPUs (AMD EPYC).", "Our DFT code, r²SCAN DFPT Γ-point phonons, permittivity and Born charges with their ground state (12 atoms, 36 k-points, further k-points of its own for the field's response): 2.3 min on 16 vCPUs (Intel Xeon).", "pydefect, finite-size charge corrections, 14 runs: 1 to 2 s each on 4 vCPUs (AMD EPYC), summing to 22 s.", "Its runs, timed or not, include those on the perfect crystal, and any on an element, but not those behind its hull of competing phases."]}}